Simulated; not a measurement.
{"material": "amorphous Ta₂O₅", "defect": "interstitial H", "method": "These results are calculated by density functional theory, in the hybrid HSE06 unless a key names another functional. The film is modelled by 6 periodic cells, with no surface, which were chosen from 8 for a low energy and a wide gap. First the learned potential PET-MAD-S 1.6 quenched them from the melt at about 70 K/ps, with springs to keep hot anions from pairing. r²SCAN then aged each by keeping whichever of over 100 local disturbances lowered it, and r²SCAN+rVV10 relaxed it to zero stress. Plain r²SCAN then relaxed its atoms once more. Each site is a random hollow of a cell. The film only relaxes about the defect, and isn't melted or annealed with it, so an impurity that was there during growth may be bonded otherwise. The search can move the defect by a bond or more, and to another place at each charge. Our plane-wave PAW DFT code relaxed each charge at fixed volume and spin, first in r²SCAN (500 eV) from distorted starts and from the neighbouring charges' structures, and then in HSE06 (450 eV) from the best of those, at Γ. Spin–orbit coupling and zero-point motion are left out. Charged cells have Kumagai and Oba's correction, and vertical levels that of Gake et al., both in our own code, with the film's dielectric constants from perturbation theory in r²SCAN, at Γ in one to three of its cells.", "known_error": "In our tests, mostly on vacancies, H and main-group guests in oxides and nitrides, a site's thermodynamic level in HSE06 moved by 0.05 eV in VASP at the same structures (root mean square), by 0.2 in a cell four times as large, and by 0.2 with 60% more starts, which moved a mean of six sites by 0.1. Most hardly moved, and a few by 1 eV or more. Those starts moved HSE06's vertical levels by 0.4 eV, and formation energies in both HSE06 and r²SCAN by 0.2, apart from two sites in Si₃N₄. Where we compared them, HSE06's gaps of such cells lay from about 1.5 eV under measured ones (SiO₂ and AlN) to about 1 over (Nb₂O₅), so whether a level near an edge is in a real film's gap isn't settled.", "check_against_measurements": "In HSE06, eleven vertical levels in amorphous oxides were 0.9 eV from measured absorption, photoemission and detrapping energies (root mean square), which misses our bar of 0.6, though an absorption also has the attraction that these leave out. The error in a change was 1.2 eV, against 2.1 for predicting none. HSE06's thermodynamic levels in two silicate glasses failed against redox potentials in melts: under 80% of pairs were in order, and changes were worse than predicting none. A melt compensates each charge and these cells don't, and the errors follow the defect's charge, by about 1 eV for each unit.", "definitions": "A level is the Fermi level at which two relaxed charges are equal in energy, whatever barrier lies between them. A vertical level keeps the atoms of its first charge, and has no attraction between electron and hole. Each method's edges are its own highest filled and lowest empty levels of the same cell with nothing added. They can be tail states, and they and the film's own traps can lie on the miscoordinated atoms that a fast quench leaves. U is the level at which a charge gains an electron less that at which it loses one. It is given only at sites where every carrier is on or beside the defect, so its mean needn't be the difference of the mean levels. A carrier counts as spread if under about half of it lies in a sphere of 15 atoms' volume. So small a cell can't hold a shallow, hydrogen-like state. A state with no unpaired electron is spin-restricted. Each method has its own state of each charge, which is the lowest that it found, except that one with a spread carrier has to be 0.7 eV lower to count, and one with a carrier trapped elsewhere 0.5 eV. Charges that weren't tried can be lower, as the film itself can trap further carriers. A bond is any contact within 0.45 Å of the covalent radii's sum that no third atom bridges at over 80°. Formation energies have the Fermi level at the method's own valence edge, and exchange atoms with H₂ molecules. They leave out what the glass itself gained, where undoing the defect shows a gain. An atom's spin or share is that in its Voronoi cell.", "charges_tried": ["+1", "0", "−1"], "site": "9 of 12", "place_angstrom": [4.81, -0.01, 6.2], "the_host_cells_atoms_by_number_of_bonds_in_r2scan": {"O": {"2": 53, "3": 22}, "Ta": {"5": 11, "6": 16, "7": 3}}, "structure_before_relaxing_made_from_the_r2scan_host": {"lattice_angstrom": [[11.624, -0.407, 0.183], [-0.397, 11.579, -0.076], [0.184, -0.077, 10.814]], "positions_angstrom": {"O1": [2.91, 5.74, 5.23], "O2": [9.47, 3.87, 9.41], "O3": [9.46, 6.57, 5.04], "O4": [4.05, 11.35, 11.11], "O5": [1.87, 8.79, 4.01], "O6": [4.8, 4.68, 3.79], "O7": [8.58, 9.22, 6.25], "O8": [9.9, 10.97, 2.96], "O9": [0.18, 5.49, 5.6], "O10": [2.19, 9.93, 1.69], "O11": [-0.23, 8.32, 6.18], "O12": [9.39, 3.57, 1.46], "O13": [-0.16, 4.14, 3.32], "O14": [2.23, 11.22, 5.72], "O15": [3.24, 1.93, 1.43], "O16": [4.48, 6.99, 6.96], "O17": [4.44, 8.81, 9.88], "O18": [5.48, 8.97, 5.09], "O19": [1.56, 3.87, 1.14], "O20": [4.92, 6.21, 9.63], "O21": [5.24, 0.93, 8.6], "O22": [9.74, 9.31, 0.92], "O23": [8.48, 1.84, 3.33], "O24": [10.16, 2.31, 7.24], "O25": [7.59, 8.34, 3.46], "O26": [4.18, 1.59, 3.75], "O27": [10.09, -0.37, 7.92], "O28": [4.41, 3.44, 9.27], "O29": [1.49, 6.33, 2.96], "O30": [11.2, 1.51, 1.53], "O31": [-0.09, 6.08, 8.19], "O32": [5.13, 4.33, 6.66], "O33": [-0.27, 8.4, 2.58], "O34": [5.94, 2.55, 2.35], "O35": [7.23, 10.84, 2.43], "O36": [6.73, 3.68, 8.77], "O37": [1.76, 13.21, -1.05], "O38": [2.32, 7.27, 9.05], "O39": [6.88, 7.98, 7.79], "O40": [6.9, 8.16, 10.64], "O41": [7.65, 4.67, 3.51], "O42": [7.25, 4.02, 0.59], "O43": [9.58, 0.05, 10.85], "O44": [4.47, 10.83, 3.06], "O45": [11.07, 4.9, 0.4], "O46": [9.02, 6.4, 2.07], "O47": [0.69, 7.58, 11.17], "O48": [9.08, 4.74, 6.98], "O49": [2.39, 8.75, 6.8], "O50": [6.99, 10.84, 4.9], "O51": [8.37, 1.56, 9.04], "O52": [4.29, 4.05, 0.85], "O53": [3.9, 2.04, 6.41], "O54": [9.53, 7.35, 7.84], "O55": [-0.35, 10.74, 5.89], "O56": [5.95, 5.96, 11.87], "O57": [0.88, 0.93, 7.91], "O58": [3.18, -1.08, 8.9], "O59": [7.08, 11.04, 7.51], "O60": [3.07, 7.34, 1.13], "O61": [5.25, 8.53, 2.11], "O62": [0.72, -0.31, 0.19], "O63": [7.61, 5.75, 9.79], "O64": [0.04, 9.92, 8.49], "O65": [0.96, 2.04, 5.49], "O66": [4.92, 9.73, 7.63], "O67": [6.52, 6.42, 5.03], "O68": [2.02, 0.41, 3.39], "O69": [6.92, -0.78, 10.13], "O70": [1.96, 4.55, 9.61], "O71": [7.03, 2.34, 6.74], "O72": [9.84, 0.5, 5.37], "O73": [8.9, 9.35, 9.11], "O74": [9.72, 6.78, 10.38], "O75": [2.49, 3.43, 3.85], "Ta76": [10.29, 7.63, 1.27], "Ta77": [10.3, 11.22, 1.13], "Ta78": [0.98, 6.12, 9.67], "Ta79": [8.75, 0.09, 3.91], "Ta80": [5.81, 4.73, 10.26], "Ta81": [4.82, 5.68, 5.52], "Ta82": [10.14, 9.24, 7.38], "Ta83": [10.43, 6.03, 6.7], "Ta84": [1.26, 9.54, 5.57], "Ta85": [11.37, 3.35, 1.74], "Ta86": [1.44, 5.05, 4.26], "Ta87": [9.15, 4.9, 10.83], "Ta88": [5.32, 2.56, 7.62], "Ta89": [5.12, -0.74, 9.55], "Ta90": [1.64, 8.18, 2.1], "Ta91": [2.95, 3.08, 10.59], "Ta92": [7.98, 7.63, 9.27], "Ta93": [4.91, 7.6, 0.51], "Ta94": [6.03, 9.7, 3.36], "Ta95": [8.53, -0.27, 9.2], "Ta96": [7.65, 3.27, 2.39], "Ta97": [1.54, -0.26, 9.19], "Ta98": [6.67, 9.5, 6.53], "Ta99": [4.18, 3.25, 2.73], "Ta100": [2.67, 1.37, 5.02], "Ta101": [3.47, 0.06, 2.2], "Ta102": [11.16, 0.83, 6.7], "Ta103": [8.04, 6.6, 3.88], "Ta104": [8.47, 3.08, 7.84], "Ta105": [3.69, 8.22, 8.07], "H106": [4.81, -0.01, 6.2]}}, "gap_in_hse06_ev": 4.79, "gap_in_r2scan_ev": 3.71, "levels": [{"charges": "+1/0", "above_valence_edge_in_hse06_ev": 4.53, "below_conduction_edge_in_hse06_ev": 0.26, "above_valence_edge_in_r2scan_ev": 3.62, "notes_on_hse06": ["Here a carrier lies mainly on the film's atoms beyond the defect's first neighbours at charge 0, in a trap that the film has anyway or that the defect made."]}, {"charges": "0/−1", "above_valence_edge_in_hse06_ev": 4.0, "below_conduction_edge_in_hse06_ev": 0.79, "above_valence_edge_in_r2scan_ev": 3.23, "notes_on_hse06": ["Here a carrier lies mainly on the film's atoms beyond the defect's first neighbours at charge 0, in a trap that the film has anyway or that the defect made."]}, {"charges": "+1/−1", "above_valence_edge_in_hse06_ev": 4.27, "below_conduction_edge_in_hse06_ev": 0.53, "above_valence_edge_in_r2scan_ev": 3.43}], "vertical_levels": [{"from_charge": "−1", "to_charge": "0", "above_valence_edge_in_hse06_ev": 0.73, "below_conduction_edge_in_hse06_ev": 4.06}], "states_in_hse06": [{"charge": "+1", "unpaired_electrons": 0, "carriers": "on or beside the defect", "lowest_of_the_charges_tried_at_fermi_levels": "below 4.27 eV", "formation_energy_in_hse06_ev": -3.65, "formation_energy_in_r2scan_ev": -2.85, "correction_included_in_hse06_ev": 0.09, "bonds_of_the_added_H": "O at 0.98 Å", "unpaired_electrons_tried_in_either_method": [0], "starts": {"HSE06": 1, "r²SCAN": 29}, "largest_force_ev_per_angstrom": 0.038, "relaxed_positions_of_atoms_that_moved_over_0.15_angstrom": {"O59": [7.08, 11.18, 7.41], "H106": [7.35, 0.46, 7.04]}}, {"charge": "0", "unpaired_electrons": 1, "carriers": "some trapped elsewhere in the film", "formation_energy_in_hse06_ev": 0.88, "formation_energy_in_r2scan_ev": 0.77, "bonds_of_the_added_H": "O at 0.98 Å", "atoms_with_most_spin": [{"atom": "Ta83", "spin": 0.34, "from_the_added_atom_angstrom": 6.4, "bonds": "O at 1.91, O at 1.96, O at 1.98, O at 2.02, O at 2.04, O at 2.13 Å"}, {"atom": "Ta78", "spin": 0.14, "from_the_added_atom_angstrom": 7.9, "bonds": "O at 1.82, O at 1.86, O at 1.89, O at 2.10, O at 2.14 Å"}], "other_minima": [{"uncorrected_energy_over_this_in_hse06_ev": 1.59, "unpaired_electrons": 1, "carriers": "on or beside the defect"}], "unpaired_electrons_tried_in_either_method": [1], "starts": {"HSE06": 2, "r²SCAN": 24}, "largest_force_ev_per_angstrom": 0.044, "relaxed_positions_of_atoms_that_moved_over_0.15_angstrom": {"O59": [7.09, 11.2, 7.41], "H106": [7.34, 0.48, 7.06]}}, {"charge": "−1", "unpaired_electrons": 0, "lowest_of_the_charges_tried_at_fermi_levels": "above 4.27 eV", "formation_energy_in_hse06_ev": 4.88, "formation_energy_in_r2scan_ev": 4.01, "correction_included_in_hse06_ev": 0.06, "bonds_of_the_added_H": "Ta at 1.73 Å", "other_minima": [{"uncorrected_energy_over_this_in_hse06_ev": 0.24, "unpaired_electrons": 0}], "unpaired_electrons_tried_in_either_method": [0], "starts": {"HSE06": 2, "r²SCAN": 25}, "largest_force_ev_per_angstrom": 0.013, "relaxed_positions_of_atoms_that_moved_over_0.15_angstrom": {"O1": [2.91, 5.6, 5.33], "O32": [5.25, 4.21, 6.57], "O53": [3.69, 2.15, 6.41], "O71": [7.24, 2.45, 6.61], "Ta88": [5.39, 2.34, 7.36], "H106": [5.62, 0.96, 6.34]}}]}